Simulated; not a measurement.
{"formula": "Y8AsP3Se4", "space_group": "R-3m", "property": "electric field gradients and quadrupole couplings", "method": {"name": "r²SCAN", "program": "dft", "known_error": "In our tests on 74 crystals, 83 quadrupole couplings of various elements lay typically 10% from the measured ones, and within 25% four times in five, though small ones can be far off."}, "notes": ["The gradients are for atoms at rest. Vzz is the tensor's principal value of largest size. A coupling is the size of eQVzz/h, for the isotope's tabulated quadrupole moment Q (Stone, IAEA, INDC(NDS)-0833, 2021). A site's number counts its element's sites in the structure's order."], "caution": "Some of these results are doubtful; see the notes after them.", "values": {"sites": {"Y1": {"Vzz_1e21_V_per_m2": 0.29, "asymmetry": 0.0}, "Y2": {"Vzz_1e21_V_per_m2": 0.46, "asymmetry": 0.11}, "As": {"Vzz_1e21_V_per_m2": 0.79, "asymmetry": 0.0, "Vzz_axis": "along c", "isotope": "75As", "quadrupole_coupling_size_MHz": 5.96, "highest_NQR_line_MHz": 2.98}, "P": {"Vzz_1e21_V_per_m2": 0.44, "asymmetry": 0.32}, "Se1": {"Vzz_1e21_V_per_m2": null}, "Se2": {"Vzz_1e21_V_per_m2": -0.55, "asymmetry": 0.94}}}, "structure": {"cell": {"a": 8.084, "c": 20.109}, "sites": [["Y", "6c", 0, 0, 0.2575], ["Y", "18h", 0.164, 0.836, 0.5898], ["As", "3a", 0, 0, 0], ["P", "9e", 0.5, 0, 0], ["Se", "3b", 0, 0, 0.5], ["Se", "9d", 0.5, 0, 0.5]], "relaxed_in": "r²SCAN", "starting_structure": "a calculated one from the Alexandria database"}, "ground_state": {"method": "r²SCAN", "program": "dft", "energy_above_hull_meV_per_atom": 1, "magnetic_order": "none"}, "notes_on_the_results": {"notes": ["In 10²¹ V/m², Vzz comes out as +0.2 (asymmetry 0.00) at Se1. That isn't given as a value, since it changes much with the k-points.", "By Löwdin's projections, As's p orbital along the axis of Vzz holds 1.37 electrons, and the two across it 1.35 each on average. These counts move charge from anions to cations, so they compare only between sites with like neighbours, and to about 0.03 electron. In our tests an imbalance of under 0.2 electron followed the gradient poorly.", "At Y1, Y2, P and Se2, a coarser mesh of k-points may change the gradient by up to a quarter, or by 0.04 × 10²¹ V/m² where it is small.", "Where the asymmetry is near 1, Vzz's sign and axis say little."]}, "run_times": {"this_property": ["r²SCAN single point with electric field gradients (16 atoms, 8×8×8 k-mesh): 20 s on 16 vCPUs (AMD EPYC).", "r²SCAN single point with electric field gradients (16 atoms, 6×6×6 k-mesh): 32 s on 4 vCPUs (AMD EPYC).", "r²SCAN single point (16 atoms, 700 k-points): 26 s on 16 vCPUs (AMD EPYC).", "Together these used 14 vCPU-minutes."]}}